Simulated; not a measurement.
{"formula": "HgZn2O3", "space_group": "Fdd2", "property": "plasma frequency and Fermi velocity", "method": {"name": "r²SCAN", "program": "The DFT code and BoltzTraP2 26.3.1", "known_error": "In our tests on 28 metals, its plasma frequencies missed the measured ones by 13% in the median and were mostly too high, most of all in the magnets Fe and FeSn, at 1.7 and 2.6 times the measured."}, "caution": "Some of these results are doubtful; see the notes after them.", "structure": {"cell": {"a": 6.769, "b": 20.435, "c": 9.324}, "sites": [["Hg", "16b", 0.0091, 0.1715, 0], ["Zn", "8a", 0, 0, 0.4919], ["Zn", "8a", 0, 0, 0.9938], ["Zn", "16b", 0.0004, 0.3364, 0.9938], ["O", "16b", 0.0016, 0.2636, 0.1336], ["O", "16b", 0.0232, 0.4235, 0.6169], ["O", "16b", 0.0276, 0.0816, 0.6054]], "relaxed_in": "r²SCAN", "starting_structure": "a calculated one from the Alexandria database"}, "values": {"plasma_frequency_eV": null, "rms_fermi_velocity_1e5_m_per_s": null, "resistivity_times_mean_free_path_1e-16_ohm_m2": null}, "ground_state": {"method": "r²SCAN", "program": "dft", "energy_above_hull_meV_per_atom": 82, "magnetic_order": "none"}, "notes_on_the_results": {"notes": ["BoltzTraP2 interpolated the bands from 331 irreducible k-points. The sums over the Fermi surface are at 300 K, without spin–orbit coupling. The plasma frequency is Drude's, unscreened. All electrons are taken to have one mean free path λ, which isn't calculated. Correlations that make electrons heavier are left out. The figures below failed a check, so they are only a guide, and aren't given as values.", "The plasma frequency is 0.21 eV along c, 0.20 along a and 0.20 along b, with a root mean square of 0.21. The root-mean-square velocity is 2.70 × 10⁵ m/s. On their own k-mesh, these sums have 0.003 states per eV and atom at the Fermi level.", "The resistivity times λ is 4100 × 10⁻¹⁶ Ω m² along c, 4200 along a and 4400 along b, with a harmonic mean of 4300. A product of over 999 isn't given as a value, since it is only rough, and the k-mesh's noise can make it far too low.", "With under 0.02 states per eV and atom at the Fermi level the sums are unsure, since the k-meshes may miss or misjudge such small pockets of carriers. The valence and conduction bands overlap by next to nothing, if at all, so the number of carriers depends strongly on the temperature.", "The remaining notes are on the crystal's structure and ground state.", "The ground state's bands, in r²SCAN, touch or overlap only slightly, and that functional can close a real gap."]}, "run_times": {"this_property": ["r²SCAN single point with band energies, 5 runs (24 atoms, 135 k-points): from 25 s (bands at 54 k-points) to 87 s (bands at 320 k-points) on 16 vCPUs (AMD EPYC), summing to 5.1 min.", "BoltzTraP2, band interpolation and Boltzmann transport, 3 runs (24 atoms, 5 bands): from 2 s (129 irreducible k-points) to 3 s (54 irreducible k-points) on 4 vCPUs (AMD EPYC), summing to 7 s.", "Together these used 83 vCPU-minutes."]}}